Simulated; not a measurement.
{"material": "NiSi₂ on InAlAs₂(001)", "family": "semiconductors under one contact", "design": {"semiconductor": "InAlAs2", "face": "(001)", "contact": "NiSi2"}, "name": "NiSi₂ on InAlAs₂(001)", "semiconductor": "InAlAs2", "semiconductor_face": "(001)", "contact": "NiSi2", "contact_structure": "fluorite type", "contact_space_group": "Fm-3m", "spin": "none, so any magnetic order is left out", "terminating_element": null, "segregated_element": null, "method": "Periodic cells of alternating semiconductor and contact, each with two interfaces and its own orientation of the contact, which takes the strain. The learned potential PET-MAD chose each cell's endings and arrangement. Our DFT code then relaxed all but the semiconductor's middle in r²SCAN (PAW, 480 eV). A barrier joins r²SCAN's Fermi level to the bulk's HSE06 band edges through the electrostatic potential in that middle, with spin–orbit coupling in the valence edge. It and the interface energy are means of the cell's two interfaces. The interface energy is against the bulk semiconductor and the strained contact, whose strain energy is the learned potential's, at the chemical potentials given, which are in the middle of any range that is left free, and against the pure element for any added atoms. That with no reservoir has each cell at the potentials that favour it least, of those that the two crystals allow with the difference between the two mixed elements held as given. A relaxation has settled once its forces are under 0.12 eV/Å and the next step promises under 0.03 eV, or once they are under 0.35 eV/Å and two steps have gained under 0.03 eV.", "check_against_measurements": {"summary": "The calculated electron barriers were compared with 84 published values, for cleanly laid metals and a few silicides on 16 semiconductors, and their difference between two semiconductors under one contact was 0.42 eV off (root mean square), or 0.38 eV without two partly finished cases. Diamond, SiC, GaN and ZnO were then set aside, as their barriers had been 0.6 to 1.2 eV off in separate checks of changing the contact, and on the other eleven it was 0.30 eV off, against 0.58 eV for predicting none, with barriers that were 0.16 eV too low on average, and nearly 0.4 eV on ZnS, ZnTe and CdTe. The difference between two contacts on one III–V crystal was worse than predicting none, and so was that between two nitrides or other such compounds on Si or Ge. On Ge, counting a later comparison, six of the seven contacts that were calculated under 0.35 eV measure 0.49 to 0.60. The ordered alloys, InAs, GaSb, AlSb, AlP, BP, BAs, BeTe, CdSe, the polar faces of CdS, compound contacts on any of these but Si and Ge, hole barriers, interface energies and the effect of changing the face are unchecked.", "properties": {"electron barrier": {"bar": "missed, with an error in a change of 0.42 eV, against a bar of 0.40 and 1.50 for predicting no change, once two partly finished cases are counted", "least_change_taken_as_resolved": "0.45 eV"}}, "failed": {"a barrier's change between two contacts on one III–V crystal": "an error in a change of 0.22 eV, against a bar of 0.40 and 0.17 for predicting no change", "a barrier's change between two nitrides or other such compounds on Si or Ge": "an error in a change of 0.36 eV, against a bar of 0.40 and 0.26 for predicting no change"}}, "notes": ["with one cell, the barrier is that of the arrangement found, and another search could give a different one", "arsenic's chemical potential is against its layers as r²SCAN relaxed them, which lie much further apart than in grey arsenic", "every interface is clean and at 0 K; the search lets the outer 3 to 4 Å of each crystal mix, which for a reactive metal can take up most or all of the contact, as that may be only 11 Å thick", "the search is short and can miss the lowest arrangement, and the barriers have no image lowering or band bending", "the k-mesh is shifted to leave out the zone's centre, so states at a band's very edge aren't sampled; a negative barrier means that the Fermi level lies in the band, and its size is rough", "VASP supplied the band edges' small steps from the k-mesh to the true extrema, and the spin–orbit shift", "the two mixed elements' chemical potentials differ as the energies of formation of InAs and AlAs do, or as nearly as the contact allows", "InAlAs₂ is an ordered crystal, which stands for the alloy with equal parts"], "caution": "Some of these results are doubtful; see the notes after them.", "electron_barrier_eV": 0.67, "hole_barrier_eV": 0.69, "hse06_band_gap_eV": 1.36, "interface_energy_J_per_m2": 1.23, "interface_energy_with_no_reservoir_J_per_m2": 1.59, "values_are": "means over the cells", "cells_without_a_result": 0, "barrier_standard_error_eV": 0.16, "barrier_standard_error_is": "from the difference between a cell's two interfaces", "chemical_potentials_against_the_elements_eV": {"In": -0.37, "Al": -0.85, "As": -0.37, "Ni": -0.53, "Si": -0.26}, "cells": [{"contact_face": "(100)", "contact_strains_percent": [-2.4, -2.4], "area_angstrom2": 69.1, "formula": "Al14As28In14Ni31Si50", "electron_barrier_eV": 0.67, "hole_barrier_eV": 0.69, "interface_energy_J_per_m2": 1.23, "rough_electron_barriers_at_the_semiconductors_upper_and_lower_faces_from_the_field_in_its_middle_eV": [0.51, 0.84], "depth_of_the_deepest_atom_whose_bonding_differs_from_the_bulks_angstrom": 4.3, "k_mesh": [4, 4, 1], "largest_force_eV_per_angstrom": 0.074, "relaxation_settled": true, "thickest_mixed_layer_angstrom": 0.0, "contact_atoms": 81, "contact_atoms_over_3.6_angstrom_from_the_semiconductors": 58, "structure_from_the_learned_potential": {"lattice_angstrom": [[8.311, 0.0, 0.0], [0.0, 8.311, 0.0], [2.145, -0.724, 35.546]], "species": ["Ni", "Ni", "Ni", "Ni", "Ni", "Si", "Si", "Si", "Si", "Si", "Si", "Si", "Si", "Si", "Si", "Ni", "Ni", "Ni", "Ni", "Ni", "As", "As", "As", "As", "In", "In", "Al", "Al", "Al", "Al", "As", "As", "As", "As", "In", "In", "In", "In", "As", "As", "As", "As", "Al", "Al", "Al", "Al", "As", "As", "As", "As", "In", "In", "In", "In", "As", "As", "As", "As", "Al", "Al", "Al", "Al", "As", "As", "As", "As", "In", "In", "In", "In", "As", "As", "As", "As", "Al", "Ni", "Al", "Ni", "Ni", "Ni", "Ni", "Ni", "Si", "Si", "Si", "Si", "Si", "Si", "Si", "Si", "Si", "Si", "Ni", "Ni", "Ni", "Ni", "Ni", "Si", "Si", "Si", "Si", "Si", "Si", "Si", "Si", "Si", "Si", "Ni", "Ni", "Ni", "Ni", "Ni", "Si", "Si", "Si", "Si", "Si", "Si", "Si", "Si", "Si", "Si", "Ni", "Ni", "Ni", "Ni", "Ni", "Si", "Si", "Si", "Si", "Si", "Si", "Si", "Si", "Si", "Si"], "cartesian_positions_angstrom": [[7.822, 0.844, -13.444], [6.252, 4.151, -13.484], [1.193, 5.814, -13.456], [4.574, 7.513, -13.518], [2.901, 2.554, -13.496], [8.587, 7.448, -12.0], [5.414, 5.842, -12.152], [7.035, 2.51, -11.948], [6.169, 8.329, -11.931], [2.887, 6.702, -12.124], [7.878, 4.953, -11.943], [1.225, 1.707, -12.144], [4.56, 3.375, -12.038], [3.732, 0.864, -12.073], [2.109, 4.203, -11.979], [6.896, 6.571, -10.654], [5.309, 1.728, -10.703], [3.822, 5.119, -10.794], [1.995, 8.346, -10.95], [8.819, 3.266, -10.722], [1.501, 1.552, -9.267], [4.749, 6.077, -8.688], [8.028, 6.321, -8.569], [4.07, 1.978, -8.686], [7.025, 2.451, -8.914], [2.174, 6.392, -9.271], [0.176, 0.112, -7.345], [-0.176, 4.286, -7.201], [4.314, 8.233, -7.303], [4.135, 4.087, -7.303], [6.377, 0.044, -5.94], [6.115, 4.151, -5.814], [2.211, -0.028, -5.929], [2.0, 4.142, -5.984], [6.233, 6.233, -4.298], [6.233, 2.078, -4.298], [2.078, 6.233, -4.298], [2.078, 2.078, -4.298], [0.0, 6.233, -2.695], [0.0, 2.078, -2.695], [4.156, 6.233, -2.695], [4.156, 2.078, -2.695], [0.0, 0.0, -1.348], [0.0, 4.156, -1.348], [4.156, 8.311, -1.348], [4.156, 4.156, -1.348], [6.233, 0.0, 0.0], [6.233, 4.156, 0.0], [2.078, 0.0, 0.0], [2.078, 4.156, 0.0], [6.233, 6.233, 1.603], [6.233, 2.078, 1.603], [2.078, 6.233, 1.603], [2.078, 2.078, 1.603], [0.0, 6.233, 3.206], [0.0, 2.078, 3.206], [4.156, 6.233, 3.206], [4.156, 2.078, 3.206], [0.0, 0.0, 4.554], [0.0, 4.156, 4.554], [4.156, 8.311, 4.554], [4.156, 4.156, 4.554], [6.234, -0.065, 5.966], [6.232, 4.099, 5.861], [2.077, 0.025, 5.897], [2.077, 4.151, 5.918], [2.18, 6.238, 7.494], [1.944, 2.086, 7.559], [6.121, 2.061, 7.511], [6.36, 6.095, 7.541], [4.09, 2.643, 9.111], [8.257, 5.545, 9.53], [8.159, 2.015, 9.165], [4.572, 6.409, 9.544], [8.443, 8.02, 9.894], [2.184, 6.658, 9.924], [3.523, 0.368, 9.919], [8.29, 3.494, 11.072], [6.661, 6.714, 11.131], [1.739, 0.15, 11.499], [3.556, 4.91, 11.117], [4.946, 1.903, 11.218], [2.571, 6.614, 12.338], [6.677, 2.644, 12.451], [7.507, 5.085, 12.482], [8.273, 7.613, 12.514], [1.734, 4.238, 12.362], [5.847, 0.155, 12.361], [0.839, 1.874, 12.51], [3.397, 1.021, 12.592], [5.07, 5.893, 12.511], [4.219, 3.452, 12.632], [0.89, 5.912, 13.849], [4.204, 7.57, 13.861], [7.472, 0.979, 13.914], [5.889, 4.279, 13.985], [2.516, 2.669, 13.981], [3.362, 0.94, 15.232], [8.353, 7.602, 15.205], [5.036, 5.953, 15.257], [1.697, 4.305, 15.279], [6.688, 2.61, 15.279], [7.552, 5.115, 15.258], [4.2, 3.464, 15.287], [0.85, 1.792, 15.248], [5.842, 0.122, 15.238], [2.535, 6.763, 15.221], [8.354, 3.452, 16.648], [5.011, 1.778, 16.633], [1.698, 0.116, 16.606], [6.702, 6.784, 16.622], [3.374, 5.128, 16.646], [0.878, 1.781, 17.985], [5.856, 0.124, 17.992], [2.537, 6.783, 17.992], [7.525, 5.121, 17.993], [4.201, 3.451, 18.002], [5.036, 5.957, 18.002], [1.711, 4.28, 18.0], [6.683, 2.624, 17.991], [3.358, 0.946, 17.991], [8.358, 7.608, 17.99], [5.865, 4.293, 19.365], [2.539, 2.607, 19.352], [7.518, 0.965, 19.341], [4.189, 7.611, 19.38], [0.883, 5.943, 19.356], [6.713, 2.631, 20.736], [3.356, 0.958, 20.754], [8.358, 7.616, 20.71], [5.016, 5.947, 20.749], [1.716, 4.268, 20.729], [2.521, 6.771, 20.77], [7.544, 5.107, 20.735], [4.194, 3.463, 20.733], [0.875, 1.775, 20.726], [5.865, 0.145, 20.737]]}, "structure_relaxed_in_r2scan": {"lattice_angstrom": [[8.311, 0.0, 0.0], [0.0, 8.311, 0.0], [2.13, -0.732, 35.599]], "species": ["Ni", "Ni", "Ni", "Ni", "Ni", "Si", "Si", "Si", "Si", "Si", "Si", "Si", "Si", "Si", "Si", "Ni", "Ni", "Ni", "Ni", "Ni", "As", "As", "As", "As", "In", "In", "Al", "Al", "Al", "Al", "As", "As", "As", "As", "In", "In", "In", "In", "As", "As", "As", "As", "Al", "Al", "Al", "Al", "As", "As", "As", "As", "In", "In", "In", "In", "As", "As", "As", "As", "Al", "Al", "Al", "Al", "As", "As", "As", "As", "In", "In", "In", "In", "As", "As", "As", "As", "Al", "Ni", "Al", "Ni", "Ni", "Ni", "Ni", "Ni", "Si", "Si", "Si", "Si", "Si", "Si", "Si", "Si", "Si", "Si", "Ni", "Ni", "Ni", "Ni", "Ni", "Si", "Si", "Si", "Si", "Si", "Si", "Si", "Si", "Si", "Si", "Ni", "Ni", "Ni", "Ni", "Ni", "Si", "Si", "Si", "Si", "Si", "Si", "Si", "Si", "Si", "Si", "Ni", "Ni", "Ni", "Ni", "Ni", "Si", "Si", "Si", "Si", "Si", "Si", "Si", "Si", "Si", "Si"], "cartesian_positions_angstrom": [[7.834, 0.876, -13.493], [6.253, 4.161, -13.513], [1.188, 5.822, -13.503], [4.592, 7.526, -13.565], [2.919, 2.571, -13.512], [8.617, 7.481, -12.064], [5.451, 5.871, -12.18], [7.052, 2.532, -11.96], [6.193, 8.358, -11.971], [2.883, 6.724, -12.19], [7.887, 4.957, -11.979], [1.233, 1.717, -12.165], [4.577, 3.394, -12.026], [3.739, 0.868, -12.092], [2.127, 4.235, -11.998], [6.967, 6.619, -10.713], [5.334, 1.716, -10.721], [3.829, 5.187, -10.848], [2.004, 8.345, -10.967], [8.841, 3.286, -10.742], [1.558, 1.549, -9.27], [4.663, 6.063, -8.65], [7.987, 6.335, -8.552], [4.125, 1.974, -8.669], [7.093, 2.374, -8.916], [2.112, 6.328, -9.295], [0.142, 0.126, -7.358], [-0.194, 4.266, -7.24], [4.297, 8.218, -7.294], [4.136, 4.071, -7.267], [6.358, 0.023, -5.915], [6.125, 4.153, -5.795], [2.184, -0.013, -5.918], [1.985, 4.135, -5.974], [6.233, 6.233, -4.298], [6.233, 2.078, -4.298], [2.078, 6.233, -4.298], [2.078, 2.078, -4.298], [0.0, 6.233, -2.695], [0.0, 2.078, -2.695], [4.156, 6.233, -2.695], [4.156, 2.078, -2.695], [0.0, 0.0, -1.348], [0.0, 4.156, -1.348], [4.156, 8.311, -1.348], [4.156, 4.156, -1.348], [6.233, 0.0, 0.0], [6.233, 4.156, 0.0], [2.078, 0.0, 0.0], [2.078, 4.156, 0.0], [6.233, 6.233, 1.603], [6.233, 2.078, 1.603], [2.078, 6.233, 1.603], [2.078, 2.078, 1.603], [0.0, 6.233, 3.206], [0.0, 2.078, 3.206], [4.156, 6.233, 3.206], [4.156, 2.078, 3.206], [0.0, 0.0, 4.554], [0.0, 4.156, 4.554], [4.156, 8.311, 4.554], [4.156, 4.156, 4.554], [6.243, -0.088, 5.952], [6.236, 4.072, 5.843], [2.083, 0.031, 5.915], [2.077, 4.132, 5.923], [2.156, 6.224, 7.488], [2.003, 2.088, 7.591], [6.167, 2.036, 7.499], [6.325, 6.058, 7.524], [4.157, 2.581, 9.099], [8.212, 5.58, 9.486], [8.2, 2.02, 9.141], [4.533, 6.373, 9.494], [8.443, 8.03, 9.884], [2.165, 6.656, 9.918], [3.561, 0.33, 9.926], [8.335, 3.508, 11.061], [6.621, 6.734, 11.115], [1.738, 0.15, 11.495], [3.545, 4.931, 11.13], [4.931, 1.9, 11.26], [2.567, 6.624, 12.358], [6.683, 2.668, 12.421], [7.501, 5.099, 12.464], [8.247, 7.642, 12.507], [1.73, 4.254, 12.381], [5.838, 0.167, 12.397], [0.857, 1.877, 12.534], [3.378, 1.034, 12.619], [5.061, 5.903, 12.529], [4.21, 3.46, 12.652], [0.866, 5.935, 13.844], [4.192, 7.572, 13.879], [7.474, 1.01, 13.916], [5.892, 4.292, 13.991], [2.51, 2.697, 14.012], [3.346, 0.951, 15.244], [8.349, 7.626, 15.209], [5.033, 5.963, 15.27], [1.682, 4.333, 15.294], [6.676, 2.624, 15.29], [7.546, 5.13, 15.267], [4.195, 3.486, 15.305], [0.843, 1.806, 15.27], [5.837, 0.142, 15.24], [2.515, 6.776, 15.228], [8.34, 3.468, 16.666], [4.996, 1.787, 16.642], [1.687, 0.122, 16.627], [6.701, 6.802, 16.628], [3.367, 5.151, 16.664], [0.869, 1.794, 17.995], [5.847, 0.138, 18.006], [2.53, 6.798, 18.015], [7.511, 5.135, 18.01], [4.187, 3.461, 18.014], [5.033, 5.972, 18.015], [1.704, 4.289, 18.014], [6.67, 2.637, 18.001], [3.345, 0.955, 18.005], [8.346, 7.617, 18.006], [5.851, 4.304, 19.372], [2.528, 2.612, 19.355], [7.506, 0.983, 19.34], [4.185, 7.624, 19.389], [0.877, 5.95, 19.359], [6.705, 2.642, 20.759], [3.356, 0.975, 20.781], [8.352, 7.633, 20.719], [5.006, 5.958, 20.769], [1.703, 4.27, 20.746], [2.513, 6.782, 20.784], [7.542, 5.109, 20.751], [4.183, 3.463, 20.754], [0.858, 1.786, 20.742], [5.864, 0.154, 20.757]]}}], "notes_on_the_results": {"notes": ["the search could add or remove atoms at the chemical potentials given, as if from a reservoir, and the interface energy includes what that gained; had the two crystals been their only source, with pure elements left over or the alloy's proportions shifted, the same cells would give 1.59 J/m², or less if those elements reacted in turn", "along (001) this ordered alloy is a stack of pure planes, and the search tried only three of each face's four endings, so which parent compound's layer meets the contact, and a surplus of up to a plane, may come from that limit or from only a slight preference"]}, "run_times": ["structure search with the learned potential PET-MAD, 2 runs (122 to 137 atoms): 496 to 695 s each on 16 vCPUs (Intel Xeon).", "r²SCAN relaxation in our DFT code (137 atoms): 180 s on 16 vCPUs (AMD EPYC).", "r²SCAN single point in our DFT code (137 atoms): 667 s on 16 vCPUs (AMD EPYC)."]}